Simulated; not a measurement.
{"material": "Tl(0001) on LaScO₃(010) (orthorhombic perovskite structure)", "family": "metal films on oxides and halides", "design": {"metal": "Tl(0001)", "substrate": "LaScO3(010)"}, "interface": "Tl(0001) on LaScO₃(010) (orthorhombic perovskite structure)", "metal_structure": "hcp", "model": "A clean film on a clean face, at 0 K. It is strained to a common cell with at least six of its atoms to a layer, and never to a smaller one or a multiple of that, even where the two lattices match, so it usually meets the face at many different sites. The work of adhesion is the work to part them, or twice the metal's surface energy if that is less. The contact angle follows from it by the Young–Dupré equation.", "method": "r²SCAN+rVV10 with PAW at 450 eV, in the DFT code. The learned potential PET-MAD searched for the face's reconstruction and the film's placing, and DFT relaxed the lowest that it found, with the ceramic's lower half held and the film's outer layers rigid. There is no dipole correction. The ceramic's surface energy is that of the lowest reconstruction that PET-MAD found in short searches of the face's smallest cell and of larger ones, by r²SCAN+rVV10, with its own PAW datasets and a smooth cutoff centred on 540 eV. It was relaxed on the slab's top, and the underside's share was taken off, so that the value is for a slab with it on both faces. A longer search might lower it. Each material's crystal, the ceramic's surface energy, the metal's and an insulator's band edges were calculated once beforehand, and aren't among this design's timed runs. The crystals and edges are from the DFT code, and a surface energy whose method isn't given above is from the DFT code.", "check_against_measurements": {"summary": "The work of adhesion was compared with published wetting, mostly read at second hand (Harding 1970, Ogino 1973, Li 1992, Gladkikh 2015, and others). Nearly all is of liquid drops, whose works were divided by 0.78, the median ratio of the liquids' measured tensions to the calculated surface energies. On 46 pairs, changes were 0.73 J/m² off, against 0.84 for predicting none, but changes of substrate alone were no better than predicting none, and Fe, Co and Ni on silica came out about 1 J/m² too low. So the least change is supported only for a change of metal. A single contact angle, fitted to all pairs, does better, at 0.60. Pairs that reacted in the laboratory were left out, though some are allowed here, such as Ti on MgO. The angle was not scored, and the height and the barrier are unchecked. Three pairs that were found later, on Y₂O₃ and BaTiO₃, were missed by 0.4 to 0.6 J/m², and leave those figures nearly as they are. Only 16 of the listed crystals were compared, so the rest are unchecked, as are films of Sb, Bi and compounds.", "properties": {"work of adhesion": {"bar": "missed, with an error in a change of 0.73 J/m² where at most 0.45 was allowed, and 73% of signs right where 80% were needed", "least_change_taken_as_resolved": "0.8 J/m²"}}, "failed": {"a work of adhesion's change between two substrates": "an error in a change of 0.68 J/m², against a bar of 0.45 and 0.60 for predicting no change"}}, "warnings": ["This face is polar, so half of its outermost plane was moved to the slab's other side. A real one may be compensated otherwise."], "caution": "Some of these results are doubtful; see the notes after them.", "work_of_adhesion_J_per_m2": null, "work_to_part_J_per_m2": null, "work_to_part_before_sides_relax_J_per_m2": null, "work_to_part_by_PET_MAD_J_per_m2": null, "given_back_as_sides_relax_J_per_m2": null, "contact_angle_degrees": null, "metal_surface_energy_J_per_m2": 0.47, "ceramic_surface_energy_mean_of_both_faces_J_per_m2": 1.75, "first_layer_above_highest_ceramic_atom_angstrom": 2.11, "first_layer_to_nearest_ceramic_atom": {"Tl–Sc": {"least_angstrom": 3.08, "mean_angstrom": 3.47, "film_atoms": 10, "film_atoms_near_the_least": 4, "near_means_within_angstrom": 0.35}, "Tl–O": {"least_angstrom": 2.39, "mean_angstrom": 3.35, "film_atoms": 10, "film_atoms_near_the_least": 3, "near_means_within_angstrom": 0.35}, "Tl–La": {"least_angstrom": 3.72, "mean_angstrom": 4.49, "film_atoms": 10, "film_atoms_near_the_least": 4, "near_means_within_angstrom": 0.35}}, "in_the_top_angstrom_of_a_cell_of_the_bare_face": "1 Sc and 2 O, for the reconstruction under the film", "area_angstrom2": 98.2, "film_principal_strains": [-0.0259, -0.0442], "angle_as_laid_between_film_shortest_in_plane_bond_and_face_shortest_repeat_degrees": 0.0, "k_mesh": [5, 2, 1], "electron_barrier_with_HSE06_edges_eV": null, "ceramic_HSE06_gap_on_its_mesh_eV": 5.86, "barrier_range_over_the_middle_atoms_eV": null, "barrier_definition": "The bulk's HSE06 conduction edge, lined up on the electrostatic potential at the slab's middle atoms, less the slab's r²SCAN+rVV10 Fermi level. The range is the span of those atoms' line-ups. That span is between single sites of a thin, relaxed slab, and isn't the mean's error. In 173 test designs the innermost atoms alone moved the mean by at most about 0.25 eV.", "bulk_HSE06_and_r2SCAN_edges_seconds_on_16_CPUs": 309, "crystals": ["LaScO₃ is indexed in Pnma, with a = 5.776 Å, b = 8.071 Å, c = 5.665 Å, as DFT relaxed it. It started from the Crystallography Open Database's entry 1532823, which PET-MAD relaxed first."], "structure_relaxed_by_PET_MAD": {"cell_angstrom": [[0.0, 5.776, 0.0], [-16.994, 0.0, 0.0], [0.0, 0.0, 38.128]], "elements": ["Sc", "Sc", "Sc", "O", "O", "O", "O", "O", "O", "La", "La", "La", "La", "La", "La", "O", "O", "O", "O", "O", "O", "O", "O", "O", "O", "O", "O", "Sc", "Sc", "Sc", "Sc", "Sc", "Sc", "O", "O", "O", "O", "O", "O", "La", "La", "La", "La", "La", "La", "O", "O", "O", "O", "O", "O", "O", "O", "O", "O", "O", "O", "Sc", "Sc", "Sc", "Sc", "Sc", "Sc", "O", "O", "O", "O", "O", "O", "La", "La", "La", "La", "La", "La", "O", "O", "O", "O", "O", "O", "O", "O", "O", "O", "O", "O", "Sc", "Sc", "Sc", "Sc", "Sc", "Sc", "O", "O", "O", "O", "O", "O", "La", "La", "La", "La", "La", "La", "O", "O", "O", "O", "O", "O", "O", "O", "O", "O", "O", "O", "Sc", "Sc", "Sc", "Tl", "Tl", "Tl", "Tl", "Tl", "Tl", "Tl", "Tl", "Tl", "Tl", "Tl", "Tl", "Tl", "Tl", "Tl", "Tl", "Tl", "Tl", "Tl", "Tl", "Tl", "Tl", "Tl", "Tl", "Tl", "Tl", "Tl", "Tl", "Tl", "Tl", "Tl", "Tl", "Tl", "Tl", "Tl", "Tl", "Tl", "Tl", "Tl", "Tl"], "positions_angstrom": [[-8.589, 2.979, 5.5], [-2.924, 2.979, 5.5], [-14.254, 2.979, 5.5], [-9.936, 1.767, 5.837], [-4.271, 1.767, 5.837], [-15.6, 1.767, 5.837], [-9.547, 4.508, 5.894], [-3.883, 4.508, 5.894], [-15.212, 4.508, 5.894], [-8.633, 0.258, 7.429], [-2.969, 0.258, 7.429], [-14.298, 0.258, 7.429], [-11.15, 3.242, 7.424], [-5.485, 3.242, 7.424], [-16.814, 3.242, 7.424], [-7.783, 2.675, 7.278], [-2.118, 2.675, 7.278], [-13.447, 2.675, 7.278], [-6.37, 5.476, 7.501], [-0.705, 5.476, 7.501], [-12.034, 5.476, 7.501], [-9.67, 4.567, 9.017], [-4.006, 4.567, 9.017], [-15.335, 4.567, 9.017], [-10.138, 1.709, 8.992], [-4.473, 1.709, 8.992], [-15.802, 1.709, 8.992], [-8.462, 2.889, 9.463], [-2.798, 2.889, 9.463], [-14.127, 2.889, 9.463], [-11.384, 0.015, 9.402], [-5.719, 0.015, 9.402], [-0.055, 0.015, 9.402], [-7.339, 1.208, 9.883], [-1.674, 1.208, 9.883], [-13.004, 1.208, 9.883], [-6.839, 4.072, 9.923], [-1.174, 4.072, 9.923], [-12.503, 4.072, 9.923], [-8.449, 5.53, 11.47], [-2.785, 5.53, 11.47], [-14.114, 5.53, 11.47], [-5.719, 2.636, 11.471], [-0.055, 2.636, 11.471], [-11.384, 2.636, 11.471], [-9.04, 3.058, 11.447], [-3.376, 3.058, 11.447], [-14.705, 3.058, 11.447], [-10.779, 0.185, 11.461], [-5.114, 0.185, 11.461], [-16.444, 0.185, 11.461], [-6.822, 4.068, 13.063], [-1.158, 4.068, 13.063], [-12.487, 4.068, 13.063], [-7.339, 1.18, 13.063], [-1.675, 1.18, 13.063], [-13.004, 1.18, 13.063], [-11.329, 0.0, 13.481], [-5.665, 0.0, 13.481], [0.0, 0.0, 13.481], [-8.497, 2.888, 13.481], [-2.832, 2.888, 13.481], [-14.161, 2.888, 13.481], [-10.167, 1.698, 13.921], [-4.5, 1.695, 13.922], [-15.831, 1.695, 13.921], [-9.658, 4.586, 13.907], [-3.993, 4.586, 13.902], [-15.325, 4.584, 13.905], [-8.552, 0.252, 15.491], [-2.901, 0.249, 15.492], [-14.22, 0.249, 15.48], [-11.268, 3.13, 15.498], [-5.609, 3.132, 15.496], [-16.944, 3.128, 15.489], [-7.94, 2.682, 15.516], [-2.267, 2.677, 15.509], [-13.605, 2.686, 15.506], [-6.216, 5.588, 15.526], [-0.55, 5.58, 15.524], [-11.872, 5.584, 15.52], [-9.661, 4.596, 17.063], [-4.018, 4.582, 17.032], [-15.313, 4.607, 17.082], [-10.169, 1.687, 17.113], [-4.506, 1.682, 17.096], [-15.833, 1.678, 17.081], [-8.519, 2.88, 17.571], [-2.872, 2.888, 17.56], [-14.2, 2.87, 17.542], [-11.295, 5.774, 17.5], [-5.64, 5.774, 17.519], [-16.984, 5.776, 17.507], [-7.299, 1.189, 18.004], [-1.637, 1.19, 18.014], [-12.958, 1.196, 17.956], [-6.826, 4.103, 17.979], [-1.166, 4.107, 17.969], [-12.486, 4.092, 17.945], [-8.357, 5.45, 19.576], [-2.663, 5.435, 19.618], [-14.028, 5.455, 19.461], [-5.739, 2.643, 19.535], [-0.148, 2.62, 19.537], [-11.419, 2.645, 19.518], [-9.179, 3.179, 19.493], [-3.49, 3.201, 19.47], [-14.836, 3.143, 19.489], [-10.671, 0.192, 19.742], [-4.944, 0.213, 19.733], [-16.287, 0.212, 19.702], [-6.777, 4.168, 21.049], [-1.043, 4.141, 21.105], [-12.526, 4.141, 21.039], [-7.109, 1.194, 21.103], [-1.398, 1.179, 21.17], [-12.856, 1.203, 21.067], [-11.543, 5.681, 21.536], [-5.775, 5.694, 21.55], [-0.058, 5.688, 21.55], [-11.492, 8.554, 24.037], [-9.809, 5.668, 24.14], [-14.366, 8.538, 22.125], [-13.505, 5.599, 24.266], [-18.425, 8.588, 23.311], [-16.683, 5.814, 24.58], [-21.861, 8.568, 23.92], [-20.192, 5.669, 23.928], [-25.094, 8.548, 22.726], [-23.627, 5.702, 24.555], [-11.613, 5.176, 27.0], [-9.882, 8.033, 26.834], [-14.98, 5.215, 27.212], [-13.421, 8.124, 26.664], [-18.517, 5.146, 27.018], [-16.74, 8.176, 26.796], [-21.772, 5.126, 27.075], [-20.11, 8.019, 26.753], [-25.299, 5.114, 27.112], [-23.527, 8.086, 26.885], [-11.351, 9.164, 29.869], [-9.651, 6.276, 29.869], [-14.75, 9.164, 29.869], [-13.05, 6.276, 29.869], [-18.148, 9.164, 29.869], [-16.449, 6.276, 29.869], [-21.547, 9.164, 29.869], [-19.848, 6.276, 29.869], [-24.946, 9.164, 29.869], [-23.246, 6.276, 29.869], [-11.351, 5.313, 32.628], [-9.651, 8.201, 32.628], [-14.75, 5.313, 32.628], [-13.05, 8.201, 32.628], [-18.148, 5.313, 32.628], [-16.449, 8.201, 32.628], [-21.547, 5.313, 32.628], [-19.848, 8.201, 32.628], [-24.946, 5.313, 32.628], [-23.246, 8.201, 32.628]]}, "structure_relaxed_by_DFT": {"cell_angstrom": [[0.0, 5.776, 0.0], [-16.994, 0.0, 0.0], [0.0, 0.0, 38.128]], "elements": ["Sc", "Sc", "Sc", "O", "O", "O", "O", "O", "O", "La", "La", "La", "La", "La", "La", "O", "O", "O", "O", "O", "O", "O", "O", "O", "O", "O", "O", "Sc", "Sc", "Sc", "Sc", "Sc", "Sc", "O", "O", "O", "O", "O", "O", "La", "La", "La", "La", "La", "La", "O", "O", "O", "O", "O", "O", "O", "O", "O", "O", "O", "O", "Sc", "Sc", "Sc", "Sc", "Sc", "Sc", "O", "O", "O", "O", "O", "O", "La", "La", "La", "La", "La", "La", "O", "O", "O", "O", "O", "O", "O", "O", "O", "O", "O", "O", "Sc", "Sc", "Sc", "Sc", "Sc", "Sc", "O", "O", "O", "O", "O", "O", "La", "La", "La", "La", "La", "La", "O", "O", "O", "O", "O", "O", "O", "O", "O", "O", "O", "O", "Sc", "Sc", "Sc", "Tl", "Tl", "Tl", "Tl", "Tl", "Tl", "Tl", "Tl", "Tl", "Tl", "Tl", "Tl", "Tl", "Tl", "Tl", "Tl", "Tl", "Tl", "Tl", "Tl", "Tl", "Tl", "Tl", "Tl", "Tl", "Tl", "Tl", "Tl", "Tl", "Tl", "Tl", "Tl", "Tl", "Tl", "Tl", "Tl", "Tl", "Tl", "Tl", "Tl"], "positions_angstrom": [[-8.589, 2.979, 5.5], [-2.924, 2.979, 5.5], [-14.254, 2.979, 5.5], [-9.936, 1.767, 5.837], [-4.271, 1.767, 5.837], [-15.6, 1.767, 5.837], [-9.547, 4.508, 5.894], [-3.883, 4.508, 5.894], [-15.212, 4.508, 5.894], [-8.633, 0.258, 7.429], [-2.969, 0.258, 7.429], [-14.298, 0.258, 7.429], [-11.15, 3.242, 7.424], [-5.485, 3.242, 7.424], [-16.814, 3.242, 7.424], [-7.783, 2.675, 7.278], [-2.118, 2.675, 7.278], [-13.447, 2.675, 7.278], [-6.37, 5.476, 7.501], [-0.705, 5.476, 7.501], [-12.034, 5.476, 7.501], [-9.67, 4.567, 9.017], [-4.006, 4.567, 9.017], [-15.335, 4.567, 9.017], [-10.138, 1.709, 8.992], [-4.473, 1.709, 8.992], [-15.802, 1.709, 8.992], [-8.462, 2.889, 9.463], [-2.798, 2.889, 9.463], [-14.127, 2.889, 9.463], [-11.384, 0.015, 9.402], [-5.719, 0.015, 9.402], [-0.055, 0.015, 9.402], [-7.339, 1.208, 9.883], [-1.674, 1.208, 9.883], [-13.004, 1.208, 9.883], [-6.839, 4.072, 9.923], [-1.174, 4.072, 9.923], [-12.503, 4.072, 9.923], [-8.449, 5.53, 11.47], [-2.785, 5.53, 11.47], [-14.114, 5.53, 11.47], [-5.719, 2.636, 11.471], [-0.055, 2.636, 11.471], [-11.384, 2.636, 11.471], [-9.04, 3.058, 11.447], [-3.376, 3.058, 11.447], [-14.705, 3.058, 11.447], [-10.779, 0.185, 11.461], [-5.114, 0.185, 11.461], [-16.444, 0.185, 11.461], [-6.822, 4.068, 13.063], [-1.158, 4.068, 13.063], [-12.487, 4.068, 13.063], [-7.339, 1.18, 13.063], [-1.675, 1.18, 13.063], [-13.004, 1.18, 13.063], [-11.329, 0.0, 13.481], [-5.665, 0.0, 13.481], [0.0, 0.0, 13.481], [-8.497, 2.888, 13.481], [-2.832, 2.888, 13.481], [-14.161, 2.888, 13.481], [-10.172, 1.71, 13.906], [-4.504, 1.709, 13.907], [-15.832, 1.707, 13.906], [-9.656, 4.596, 13.896], [-3.989, 4.596, 13.889], [-15.321, 4.594, 13.894], [-8.54, 0.253, 15.494], [-2.894, 0.254, 15.49], [-14.212, 0.253, 15.479], [-11.267, 3.136, 15.498], [-5.616, 3.139, 15.496], [-16.947, 3.136, 15.488], [-7.956, 2.709, 15.509], [-2.272, 2.704, 15.502], [-13.611, 2.712, 15.503], [-6.203, 5.612, 15.52], [-0.535, 5.608, 15.521], [-11.863, 5.608, 15.521], [-9.653, 4.608, 17.079], [-4.006, 4.595, 17.04], [-15.306, 4.616, 17.091], [-10.168, 1.697, 17.125], [-4.502, 1.695, 17.1], [-15.833, 1.696, 17.098], [-8.518, 2.88, 17.57], [-2.871, 2.891, 17.554], [-14.192, 2.876, 17.54], [-11.289, 5.78, 17.505], [-5.628, 5.779, 17.522], [-16.973, 5.782, 17.506], [-7.3, 1.185, 17.963], [-1.637, 1.187, 17.989], [-12.958, 1.195, 17.934], [-6.826, 4.098, 17.943], [-1.163, 4.104, 17.938], [-12.487, 4.094, 17.932], [-8.366, 5.466, 19.54], [-2.667, 5.45, 19.594], [-14.021, 5.472, 19.451], [-5.733, 2.658, 19.519], [-0.136, 2.636, 19.509], [-11.415, 2.656, 19.518], [-9.173, 3.161, 19.495], [-3.481, 3.197, 19.464], [-14.822, 3.132, 19.491], [-10.687, 0.183, 19.733], [-4.958, 0.198, 19.687], [-16.296, 0.2, 19.681], [-6.802, 4.189, 21.015], [-1.064, 4.173, 21.08], [-12.546, 4.168, 21.036], [-7.115, 1.2, 21.047], [-1.387, 1.207, 21.132], [-12.859, 1.213, 21.051], [-11.542, 5.698, 21.541], [-5.774, 5.707, 21.512], [-0.049, 5.707, 21.526], [-11.572, 8.42, 23.952], [-9.842, 5.524, 24.199], [-14.395, 8.547, 22.021], [-13.516, 5.511, 24.22], [-18.583, 8.546, 23.121], [-16.708, 6.143, 24.554], [-21.956, 8.438, 23.5], [-20.298, 5.541, 23.954], [-25.219, 8.531, 22.56], [-23.652, 5.57, 24.47], [-11.589, 5.144, 26.93], [-9.801, 8.08, 26.688], [-14.994, 5.203, 27.071], [-13.426, 8.095, 26.646], [-18.509, 5.226, 26.934], [-16.773, 8.274, 26.833], [-21.761, 5.179, 27.01], [-20.142, 8.105, 26.413], [-25.229, 5.188, 27.084], [-23.512, 8.156, 26.587], [-11.387, 9.114, 29.684], [-9.688, 6.226, 29.684], [-14.786, 9.114, 29.684], [-13.086, 6.226, 29.684], [-18.184, 9.114, 29.684], [-16.485, 6.226, 29.684], [-21.583, 9.114, 29.684], [-19.884, 6.226, 29.684], [-24.982, 9.114, 29.684], [-23.282, 6.226, 29.684], [-11.387, 5.263, 32.442], [-9.688, 8.151, 32.442], [-14.786, 5.263, 32.442], [-13.086, 8.151, 32.442], [-18.184, 5.263, 32.442], [-16.485, 8.151, 32.442], [-21.583, 5.263, 32.442], [-19.884, 8.151, 32.442], [-24.982, 5.263, 32.442], [-23.282, 8.151, 32.442]]}, "notes_on_the_results": {"warnings": ["The first layer has been pulled out of shape. For 2 of its 10 Tl, the nearest atom of the film's other layers is 4.39 to 4.75 Å away, against 3.36 Å as it was laid. Parting the film just behind that layer wasn't calculated.", "The film wasn't laid on the reconstruction whose surface energy is given, but on a costlier one. On the lower one its height, its structure and any barrier could differ a good deal.", "In every placing that PET-MAD tried, some atom left its layer, so this interface is not abrupt."], "why_null": "Values of work_of_adhesion_J_per_m2, work_to_part_J_per_m2, work_to_part_before_sides_relax_J_per_m2, work_to_part_by_PET_MAD_J_per_m2, given_back_as_sides_relax_J_per_m2, contact_angle_degrees, electron_barrier_with_HSE06_edges_eV and barrier_range_over_the_middle_atoms_eV that aren't known to be sound are left out."}, "run_times": ["search of a film's placings with PET-MAD (160 atoms): 138 s on 16 vCPUs (AMD EPYC).", "r²SCAN+rVV10 relaxation of a slab, 5 runs (40 to 160 atoms): 44 to 1,182 s each on 16 vCPUs (AMD EPYC).", "r²SCAN+rVV10 levels of a slab (160 atoms): 241 s on 16 vCPUs (AMD EPYC)."]}